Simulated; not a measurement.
{"formula": "FeNi3", "space_group": "Pm-3m", "property": "dilute substitutional solute", "of": {"solute": "Mn"}, "method": {"name": "r²SCAN supercell, relaxed in a fixed cell and corrected for its strain", "program": "dft", "known_error": "In pure non-magnetic metals, plain r²SCAN missed 22 measured heats of solution by 0.13 eV on average and up to 0.5, 32 changes of volume by 0.6 Å³ and up to 3.8, with transition metals' the worst, and 18 bindings with a vacancy by 0.07 eV and up to 0.2, and all three heats at saturation were 0.3 to 0.7 eV too high; no compound was checked; no magnet was checked in this functional."}, "notes": ["One atom of Mn took the place of one of Fe or Ni in a ferromagnetic supercell of 64 atoms that repeats every 9.9 Å, and the atoms were relaxed in the fixed cell. Each of two unlike sites was calculated.", "No site between the atoms was calculated. Each relaxation kept its starting symmetry, so a lower form with less would have been missed. Zero-point motion and the entropy of vibrations are left out.", "The remaining notes are on the crystal's structure and ground state.", "r²SCAN can give a metal moments that are too large, or that the real one lacks, and can choose the wrong order."], "structure": {"cell": {"a": 3.514}, "sites": [["Fe", "1a", 0, 0, 0], ["Ni", "3c", 0, 0.5, 0.5]], "relaxed_in": "r²SCAN", "starting_structure": "a measured one from the Crystallography Open Database"}, "values": {"replaces": "Fe", "heat_of_solution_from_its_element_eV": -0.94, "chemical_potential_of_the_replaced_atom_for_that_heat_from_its_element_eV": -0.51, "heat_of_solution_at_saturation_eV": -0.03, "change_of_volume_Å3_per_solute_atom": 1.4, "solute_moment_μB": 3.6}, "ground_state": {"method": "r²SCAN", "program": "dft", "energy_above_hull_meV_per_atom": 0, "magnetic_order": "ferromagnetic"}, "notes_on_the_results": {"notes": ["Its heat of solution on Fe is −0.94 eV, counted from antiferromagnetic δ-Mn (space group Im-3m, lower in r²SCAN than its usual form), so dissolving it gives off heat. That is for the growth of the host that favours the solute most, with a chemical potential, counted from the element at 0 K, of −0.51 eV for Fe, in equilibrium with solid FeNi₈ from Alexandria. It would be 0.06 eV on Ni, in the growth that favours each. At saturation the heat on Fe is −0.03 eV, with chemical potentials, counted from the elements at 0 K, of −0.92 eV for Mn and −0.51 eV for Fe, in equilibrium with solid MnFe₂Ni₉ from Alexandria. With little or no cost even then, it may dissolve far beyond the dilute limit, or form a compound that isn't listed.", "Relaxing moves the nearest atoms: 12 Ni by 0.02 Å outwards on average. By the cell's stress and the host's bulk modulus, each atom of Mn would swell the crystal by 1.4 Å³, or 13% of a mean atom's volume. The Mn has a moment of 3.58 μB, along the host's. It changes the crystal's net moment by +0.45 μB."]}, "run_times": {"this_property": ["Choice of a supercell: 2 s on 16 vCPUs (Intel Xeon).", "r²SCAN single point, 3 runs (4 atoms, 3,456 k-points, spin-polarised): 9 to 12 s each on 4 vCPUs (AMD EPYC), summing to 31 s.", "r²SCAN single point, 6 runs (64 atoms, spin-polarised): from 26 s (3×3×3 k-mesh) to 3.5 min (6×6×6 k-mesh) on 16 vCPUs (AMD EPYC), summing to 7.7 min.", "r²SCAN relaxation in a fixed cell, 5 runs (64 atoms, 3×3×3 k-mesh, spin-polarised, 4 steps): 48 to 84 s each on 16 vCPUs (AMD EPYC), summing to 5.2 min.", "Together these used 3.5 vCPU-hours.", "Its runs, timed or not, include those on the perfect crystal, but not any shared ones behind its elements' energies and its competing phases."]}}